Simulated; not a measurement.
{"formula": "CaCoSi4O10", "space_group": "Ccce", "property": "relaxed structure and formation energy", "method": {"name": "r²SCAN+U (U = 2.3 eV on Co)", "program": "dft", "known_error": "On oxides and halides with a U in our tests, it missed measured formation enthalpies by 0.03 eV per atom and volumes by 1% on average. Its competing phases and elements may have used any of our builds. Put on one zero, their energies agreed within 0.13 meV per atom in nine of ten, but about one magnetic run in fifty ended in another state."}, "notes": ["A learned potential took the relaxation's first steps, and DFT finished it. No distortion of lower symmetry was looked for, except any that an order of spins or orbitals brings, so the crystal may be unstable against one.", "The hull is built from a list of measured and predicted phases of these elements, in the same method. Most of those were relaxed by a learned potential and then loosely by DFT, which in a few left the potential's cell as it was.", "The energies of the metals with a U, and of O₂, F₂ and Cl₂, each have a shift that is fitted to measured formation enthalpies.", "A label such as Si1 counts that element's sites, in the structure's order.", "The formation energy is relative to fcc Ca, Co's fitted energy, diamond Si and O₂'s fitted energy.", "In our tests on oxides, the gap in r²SCAN with a U missed measured ones by 0.5 eV on average, and was about as often too wide as too narrow.", "r²SCAN+U can choose the wrong magnetic order, or give one to a crystal that really has none.", "With a U, an order of the d orbitals can distort a crystal far more than it really does."], "caution": "Some of these results are doubtful; see the notes after them.", "values": {"formation_energy_eV_per_atom": -2.94, "energy_above_hull_meV_per_atom": 33, "band_gap_eV": 3.4, "gap_is_direct": false, "least_direct_gap_eV": 3.72, "density_g_per_cm3": 3.0, "volume_Å3_per_atom": 12.86, "magnetic_order": "ferromagnetic", "kind_of_order_is_decided_in_this_method": false, "net_moment_μB_per_formula_unit": 3.0, "dimensions_of_bonding": 3, "is_polar": false, "nearest_neighbours_Å": {"Si–O": 1.59, "Co–O": 1.98, "Ca–O": 2.35}, "neighbours": {"Ca": "8 O (4 at 2.35 to 2.36 and 4 at 2.67 to 2.69 Å)", "Co": "4 O (2 at 1.98 and 2 at 1.99 Å) [CoO₄ square]", "Si1 and Si2": "4 O at 1.59 to 1.64 Å [SiO₄ tetrahedron, angles 104 to 114°]", "O1 and O2": "2 Si at 1.61 Å (175 to 178° apart)", "O3 and O6": "1 Si at 1.59 Å, 1 Co at 1.98 to 1.99 Å (Si–O–Co 128°) and 1 Ca at 2.35 to 2.36 Å", "O4 and O5": "2 Si at 1.63 to 1.64 Å (149 to 150° apart) and 1 Ca at 2.67 to 2.69 Å"}, "shortest_distances_of_other_pairs_Å": {"Si–Si": 3.15, "Ca–Si": 3.17, "Co–Si": 3.21, "Ca–Co": 3.87}, "lowest_mixture_of_other_formulas": [{"formula": "CaCoSi2O6", "space_group": "C2/c", "share_of_atoms": 0.625, "formation_energy_eV_per_atom": -2.886, "structure_is_from": "the Materials Project"}, {"formula": "SiO2", "space_group": "P3_221", "share_of_atoms": 0.375, "formation_energy_eV_per_atom": -3.12, "structure_is_from": "the Materials Project"}], "energy_above_that_mixture_meV_per_atom": 33}, "structure": {"origin_choice": 2, "cell": {"a": 10.416, "b": 10.444, "c": 15.131}, "sites": [["Ca", "8g", 0, 0.25, 0.0003], ["Co", "8h", 0.25, 0, 0.079], ["Si", "16i", 0.0396, 0.0371, 0.3529], ["Si", "16i", 0.2122, 0.2104, 0.8529], ["O", "8e", 0.294, 0.25, 0.25], ["O", "8f", 0, 0.0399, 0.25], ["O", "16i", 0.0744, 0.0728, 0.0818], ["O", "16i", 0.1024, 0.1024, 0.8742], ["O", "16i", 0.1475, 0.1474, 0.3725], ["O", "16i", 0.1783, 0.1762, 0.5809]], "relaxed_in": "r²SCAN+U (U = 2.3 eV on Co)", "before_relaxation": {"source": "a calculated one from the Materials Project", "space_group": "P4/ncc", "origin_choice": 2, "cell": {"a": 7.447, "c": 15.402}, "sites": [["Ca", "4b", 0.75, 0.25, 0], ["Co", "4c", 0.25, 0.25, 0.0827], ["Si", "16g", 0.0023, 0.0771, 0.352], ["O", "8f", 0.5406, 0.4594, 0.25], ["O", "16g", 0, 0.205, 0.8725], ["O", "16g", 0.0015, 0.146, 0.0824]]}}, "notes_on_the_results": {"notes": ["The lowest orders that were compared lie within 1 meV per magnetic atom of each other, so in this method the crystal would order only below about 10 K, if at all, unless other pairs of spins couple more strongly.", "The crystal's structure is within 0.1 Å of space group P4/ncc.", "The crystal's relaxation began in space group P4/ncc with 64 atoms in the primitive cell, and didn't keep that symmetry.", "Through its 8 O, Ca shares edges with 4 Si, and corners with 4 Co and 4 Si. Through its 4 O, Co shares corners with 4 Ca and 4 Si. Through its 4 O, each Si shares an edge with 1 Ca, and corners with 1 Ca, 1 Co and 3 Si (Si–O–Si 149 to 178°).", "No other structure of this formula was found to lie lower.", "The magnetic order is undecided, since the lowest states are too close to rank with confidence.", "The gap depends on the order: in r²SCAN+U and on the same k-points, another state, with opposed spins and no net moment, has a gap that is 0.09 eV wider.", "Occupations of the d shells' natural orbitals, out of 1 for each spin, with U = 2.3 eV on Co: Co, majority 1.00 × 3, 0.99, 0.97 and minority 1.00, 0.97, 0.18, 0.04, 0.03.", "The electrons with a U may settle in several states, and this is the lowest that a search found in this cell. The orbitals with a U have less symmetry than the starting structure, and the atoms were free to follow.", "The band gap runs from the top of the valence bands at Γ in the majority spin to the bottom of the conduction bands at Γ in the other. The least direct gap within one spin lies at Γ."]}, "run_times": {"relaxation_and_ground_state": ["The learned potential PET-OMat, first guess at the structure, which DFT may not use (64 atoms): 16 s on 4 vCPUs (AMD EPYC).", "r²SCAN+U single point, 18 runs: from 10 s (64 atoms, 16 k-points, light settings) to 37 s (128 atoms, 8 k-points, spin-polarised, light settings) on 16 vCPUs (AMD EPYC), summing to 6.9 min.", "r²SCAN+U search for the lowest filling of the orbitals, 2 runs (64 atoms, 4 k-points, spin-polarised, light settings): 2.1 to 7.3 min each on 16 vCPUs (AMD EPYC).", "r²SCAN+U search for the lowest filling of the orbitals (64 atoms, 4 k-points, spin-polarised, light settings): 59 s on 4 vCPUs (AMD EPYC).", "r²SCAN+U relaxation, 6 runs (64 atoms, spin-polarised): from 20 s (16 k-points, 2 steps) to 92 s (48 k-points, 2 steps) on 16 vCPUs (AMD EPYC), summing to 5.4 min.", "r²SCAN+U single point with band energies, 2 runs (64 atoms, 48 k-points, spin-polarised): 40 s (bands at 4 k-points) and 55 s (bands at 20 k-points) on 16 vCPUs (AMD EPYC).", "Together these used 6.3 vCPU-hours."]}}